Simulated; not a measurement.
{"formula": "CrSb(SeO3)4", "space_group": "P2_1/c", "property": "magnetic ground state among collinear orders", "method": {"name": "r²SCAN+U (U = 1 eV on Cr)", "program": "dft", "known_error": "On oxides and halides with a U in our tests, it told rightly whether a magnet has a net moment or is an antiferromagnet in 158 of 184, missed measured ordered moments by 0.3 μB on average, and gave an order to 10 of 11 that really have none. Its competing phases and elements may have used any of our builds. Put on one zero, their energies agreed within 0.13 meV per atom in nine of ten, but about one magnetic run in fifty ended in another state."}, "notes": ["The moments are spins alone, and a site's is that within a sphere whose radius is about 0.4 of its atom's shortest bond.", "The values with spin–orbit coupling rest on a further run, with no atom moved and the spins started along c. All the others leave it out.", "In our tests on oxides, the gap in r²SCAN with a U missed measured ones by 0.5 eV on average, and was about as often too wide as too narrow."], "caution": "Some of these results are doubtful; see the notes after them.", "structure": {"cell": {"a": 7.985, "b": 8.073, "c": 8.048, "beta": 90.57}, "sites": [["Cr", "2a", 0, 0, 0], ["Sb", "2d", 0.5, 0, 0.5], ["Se", "4e", 0.1571, 0.1714, 0.3272], ["Se", "4e", 0.3219, 0.6657, 0.337], ["O", "4e", 0.0222, 0.0351, 0.2414], ["O", "4e", 0.0334, 0.2405, 0.9696], ["O", "4e", 0.2446, 0.5363, 0.4775], ["O", "4e", 0.2582, 0.0266, 0.4622], ["O", "4e", 0.4614, 0.5301, 0.2425], ["O", "4e", 0.4745, 0.7422, 0.9642]], "relaxed_in": "r²SCAN+U (U = 1 eV on Cr)", "starting_structure": "a guess, made by putting other elements into another crystal's structure, and relaxing or resizing it with learned potentials"}, "values": {"magnetic_order": "antiferromagnetic", "kind_of_order_is_decided_in_this_method": true, "net_moment_μB_per_formula_unit": 0.0, "site_moments_μB": {"Cr": [2.42, -2.42]}, "with_spin_orbit": {"sizes_of_spin_moments_μB": {"Cr": 2.42}}, "without_it_on_the_same_k_points": {"sizes_of_spin_moments_μB": {"Cr": 2.42}}, "list_of_orders": [{"order": "spins opposed in all of the Cr–Cr pairs at 5.70 Å and all at 7.98 Å", "energy_meV_per_magnetic_atom": -2.1}, {"order": "the ground state's order (spins opposed in all of the Cr–Cr pairs at 5.70 Å and none at 7.98 Å)", "energy_meV_per_magnetic_atom": -2.1}, {"order": "spins opposed in half of the Cr–Cr pairs at 5.70 Å and none at 7.98 Å", "energy_meV_per_magnetic_atom": -1.1}, {"order": "spins opposed in half of the Cr–Cr pairs at 5.70 Å and all at 7.98 Å", "energy_meV_per_magnetic_atom": -1.1}, {"order": "parallel spins", "energy_meV_per_magnetic_atom": 0}]}, "ground_state": {"method": "r²SCAN+U", "program": "dft", "energy_above_hull_meV_per_atom": 0}, "notes_on_the_results": {"notes": ["By their coarse meshes of k-points, the list's energies can be several meV off.", "Spins are opposed in all of the Cr–Cr pairs at 5.70 Å and in none at 7.98 Å. The spins form alternating (010) layers, 4.0 Å apart.", "This is the lowest state found from seven collinear starts. The list's distances and energies, per Cr, are from rougher runs with fewer k-points, on the structure relaxed from parallel spins. With the full k-points, and relaxed only where that promised a gain, this state lies 2.1 meV per Cr below parallel spins. Relaxing this order promised next to no gain, so its structure is the one to which the parallel start relaxed. The list leaves out further states, from 0.0 up."]}}